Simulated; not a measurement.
{"formula": "CrO2F2", "space_group": "P2_1/c", "property": "quasiparticle band gap", "method": {"name": "G₀W₀ from r²SCAN with the DFT code's correction for the incomplete basis, without phonons or spin–orbit coupling", "program": "The DFT code, with the basis correction from", "known_error": "In our tests on 28 compounds of Ti, V or Cr, G₀W₀ from r²SCAN with the basis correction and the self-energy's diagonal alone missed 9 measured band gaps by 0.3 eV on average (by 6% in the median) and by 0.9 at worst, and was too wide in 7 and too narrow in 2. It lay from 0.27 eV below to 2.61 eV above the 19 measured optical gaps, which excitons can lower, and differed from them by 32% in the median. Spin–orbit coupling was included in 24 of those tests."}, "notes": ["Excitons absorb light below this gap: by some tens of meV in a covalent semiconductor, by up to several tenths of an eV in an oxide, and by 1 to 4 eV where molecular ions or separate groups, such as NO₂⁻ or VO₄³⁻, hold them.", "Coordinates of k are in the reciprocal axes of the conventional cell."], "caution": "The crystal's structure or ground state is in some doubt; see the notes after the results.", "values": {"band_gap_eV": 5.26, "gap_type": "direct, or nearly so", "valence_top_at": "near k = (0.41, 0.22, 0.27)", "conduction_bottom_at": "near k = (0.41, 0.22, 0.27)", "least_direct_gap_eV": 5.26, "numerical_error_eV": 0.25, "quasiparticle_weight_at_valence_top": 0.73, "quasiparticle_weight_at_conduction_bottom": 0.74, "gap_between_the_same_states_in_r²SCAN_eV": 2.88, "gap_between_the_same_states_with_bare_exchange_eV": 14.6}, "structure": {"cell": {"a": 5.717, "b": 4.853, "c": 8.823, "beta": 93.06}, "sites": [["Cr", "4e", 0.1924, 0.0574, 0.3749], ["O", "4e", 0.305, 0.1755, 0.9409], ["O", "4e", 0.3969, 0.6126, 0.8134], ["F", "4e", 0.0457, 0.1759, 0.2056], ["F", "4e", 0.1527, 0.6398, 0.0474]], "relaxed_in": "r²SCAN+rVV10", "starting_structure": "a measured one from the Crystallography Open Database"}, "ground_state": {"method": "r²SCAN+rVV10", "program": "dft", "energy_above_hull_meV_per_atom": 115, "band_gap_eV": 2.87, "magnetic_order": "none"}, "notes_on_the_results": {"notes": ["G₀W₀ starts from r²SCAN without rVV10, whose gap on this structure is 2.87 eV.", "Other k-points, in another valley or along a flat band, lie so near an edge in energy that whether the gap is direct is too close to tell. Taken at face value, the valence band is 0.01 eV lower at a point near k = (0.5, 0.33, 0) than at a point near k = (0.41, 0.22, 0.27), and the conduction band is 0.03 eV higher at the zone-boundary point k = (0.5, 0, 0) than at a point near k = (0.41, 0.22, 0.27).", "On 32 k-points, with the screening and the empty bands cut off at 100 eV, G₀W₀'s gap is an unconverged 5.71 eV between the final edge states. Extrapolating the mesh, from 12 and 32 points, changes that by 0.00 eV. The DFT code's own correction for the incomplete basis, taken from two further runs on that finer mesh, one without it and one with it and with the program's own choice of bands and screening cutoff, changes it by −0.44 eV. An edge lies between the mesh's points, where the correction is interpolated. The numerical error is about ±0.25 eV, mostly from the basis. The basis's share of that error isn't measured for this crystal, but is taken as 40% of the correction, and at least 0.25 eV.", "The compact d levels of Cr converge very slowly with the basis in GW, so where they form a band edge, the gap rests on the DFT code's correction for that basis, and may be off by a few tenths of an eV. Its accuracy isn't established for Cr, where the error may be larger.", "As is usual, this G₀W₀ takes only the self-energy's diagonal, and linearises the quasiparticle equation. The weights Z are from the runs without the basis correction.", "The DFT code gives the quasiparticle levels and their correction for the basis, and our own scripts extrapolate them in k-points and interpolate them onto a denser mesh of k-points.", "The remaining notes are on the crystal's structure and ground state.", "Started from a learned potential's guess instead, DFT relaxes the crystal into another form, with space group P2_1/c and 13.88 Å³ per atom, which is 10 meV per atom lower, and which the energy above the hull doesn't count."]}, "run_times": {"this_property": ["G₀W₀@r²SCAN quasiparticle energies with their ground state (20 atoms, 12 k-points, 635 bands, 100 eV screening cutoff): 62 s on 4 vCPUs (Intel Xeon).", "G₀W₀@r²SCAN quasiparticle energies with their ground state (20 atoms, 32 k-points, 635 bands, 100 eV screening cutoff): 89 s on 16 vCPUs (Intel Xeon).", "r²SCAN+rVV10 single point with band energies (20 atoms, 36 k-points, bands at 11 k-points): 14 s on 4 vCPUs (Intel Xeon).", "G₀W₀@r²SCAN quasiparticle energies without the basis correction, with their ground state (20 atoms, 32 k-points, 635 bands, 100 eV screening cutoff): 4.3 min on 4 vCPUs (Intel Xeon).", "G₀W₀@r²SCAN quasiparticle energies with the basis correction, with their ground state (20 atoms, 32 k-points, 443 bands, 100 eV screening cutoff): 5.2 min on 4 vCPUs (Intel Xeon).", "Together these used 67 vCPU-minutes."]}}